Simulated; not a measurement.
{"formula": "Ti2O3", "space_group": "R-3c", "property": "relaxed structure and ground state", "method": {"name": "r²SCAN+D3", "program": "dft", "in_general": "The crystal is relaxed with density functional theory in a plane-wave PAW code, using r²SCAN+D3, with spin. That is r²SCAN, a meta-GGA functional, with the D3(BJ) correction for dispersion forces. DFT starts from a learned potential's guess (PET-MAD or PET-OMat) where that lies near the starting structure, and from the starting structure too where the guess goes far. A few collinear magnetic orders are tried wherever a moment survives, and the relaxation keeps the starting symmetry unless such an order lowers it. All this is at 0 K, for perfectly ordered crystals, without zero-point energy, spin–orbit coupling or a Hubbard U. D3 adds an attraction between pairs of atoms, whose strength goes by their elements and their numbers of neighbours. It is used with Becke–Johnson damping and without its three-body term. D4 has one, but its pair terms differ too, since they depend on charges and have other fitted numbers. In the binding between layers, chains or molecules, that difference outweighed the triples in about half of 38 crystals that we compared. For some elements the pairs' strength can change abruptly with the number of neighbours, which put steps of up to 75 meV per atom in the energies of their measured crystals as we scaled the cells. Such steps turned up with Cr, Mn, Fe, Co, Ni, Ge, Mo, Tc, Ru, Pd, In, Sn, W, Re, Tl and Pb, though seldom with some of them."}, "structure": {"cell": {"a": 5.081, "c": 13.707}, "sites": [["Ti", "12c", 0, 0, 0.1558], ["O", "18e", 0.3149, 0, 0.25]], "relaxed_in": "r²SCAN+D3", "starting_structure": "a measured one from the Crystallography Open Database", "before_relaxation": {"space_group": "R-3c", "cell": {"a": 5.149, "c": 13.642}, "sites": [["Ti", "12c", 0, 0, 0.155], ["O", "18e", 0.317, 0, 0.25]]}}, "values": {"volume_Å3_per_atom": 10.21, "density_g_per_cm3": 4.67, "formation_energy_eV_per_atom": -3.19, "band_gap_eV": 0.0, "magnetic_order": "none"}, "measured": ["Measured at an unlisted temperature: a = 5.149 Å and c = 13.642 Å (Zeitschrift für Kristallographie 117, 235, 1962; COD 9008082). The relaxed volume is 2.2% smaller. In the measured cell, the relaxed fractional coordinates put every atom within 0.02 Å of its measured place."], "notes_on_the_results": {"notes": ["Relaxed Ti₂O₃: space group R-3c, 10 atoms in the primitive cell, 10.21 Å³ per atom, 4.67 g/cm³", "Neighbours: Ti has 6 O (3 at 2.01 and 3 at 2.06 Å) [TiO₆ octahedron, angles 85 to 98°]. O has 4 Ti (2 at 2.01 and 2 at 2.06 Å). The shortest Ti–Ti distance is 2.58 Å.", "Formation energy: −3.190 eV per atom, from ω-Ti (space group P6/mmm; r²SCAN+D3 puts this form 22 meV per atom lower than hcp Ti) and O₂ molecules.", "Magnetism: no moments. No lower state came from starting with parallel or opposed spins.", "Band gap (r²SCAN+D3): none, as the valence and conduction bands overlap, by at least 0.36 eV. The density of states at the Fermi level, averaged over about 0.1 eV, is 0.22 per eV per atom."]}, "run_times": {"this_calculation": ["r²SCAN+D3 single point, 8 runs (10 atoms): from 2 s (6×6×6 k-mesh, light settings) to 19 s (6×6×6 k-mesh, spin-polarised, light settings) on 4 vCPUs (AMD EPYC), summing to 1.7 min.", "r²SCAN+D3 single point, 2 runs (20 atoms, 108 k-points, spin-polarised, light settings): 11 to 16 s each on 16 vCPUs (AMD EPYC).", "r²SCAN+D3 relaxation (10 atoms, 432 k-points, 5 steps): 25 s on 16 vCPUs (AMD EPYC).", "r²SCAN+D3 single point with band energies, 2 runs (10 atoms, 448 k-points): 5 s (bands at 247 k-points) and 9 s (bands at 782 k-points) on 16 vCPUs (AMD EPYC).", "r²SCAN+D3 single point with band energies (10 atoms, 448 k-points, bands at 10 k-points): 6 s on 4 vCPUs (AMD EPYC).", "s-dftd3, D3 dispersion energies at several volumes (10 atoms): 1 s on 4 vCPUs (AMD EPYC).", "Together these used 25 vCPU-minutes."]}}